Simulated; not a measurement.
{"material": "amorphous Al₀.₈B₀.₂O₁.₅ on AlGaAs₂", "family": "amorphous insulators on silicon, germanium and other cubic channels", "design": {"channel": "AlGaAs2", "host": "Al", "guest": "B", "share": 0.2, "nitrogen": 0}, "what": "one periodic stack of amorphous Al₀.₈B₀.₂O₁.₅ and AlGaAs₂(001), with two interfaces", "formula": "Al75Ga24As40B13O108", "method": "A stack is periodic, with two abrupt interfaces on AlGaAs₂(001), and has no native oxide, interlayer, hydrogen or fixed charge. Both of the channel's faces end in Al and Ga. The insulator has just enough extra anions to take the electrons of the faces' cut bonds. The channel is an unstrained, ordered cell of eight atoms, and not a random alloy. The insulator was melted and quenched between the faces by the learned potential PET-MAD, with every mass set to 25 u, under restraints that keep the channel whole, its back bonds free of anions, the anions apart and the film unpolarised. Then r²SCAN relaxed it for up to about eight steps at one k-point, with the channel's inner planes held, and lined up the two sides by the potentials at their atoms. The insulator's edges are medians over 6 cells of the glass alone, which PET-MAD quenched and r²SCAN relaxed. They are from PBE0 with 1/ε∞ of exact exchange, in one snapshot of PET-MAD's zero-point and 300 K vibrations. The channel's edges are HSE06's at r²SCAN's lattice, with the valence edge raised as spin–orbit coupling raises r²SCAN's. The code is our DFT code, but for the channel's lattice and spin–orbit shift and the glass's ε∞, which are VASP's.", "check_against_measurements": {"summary": "This method failed its check, against internal photoemission from one group on 12 channels and photoemission from seven groups on silicon. Between channels, a change in the insulator's conduction edge over the channel's valence edge was 0.68 eV off (root mean square), where 0.5 was allowed and predicting no change gives 0.70. A change of insulator was 0.69 eV off for electrons, against 0.64, and 0.87 for holes, against 0.92. Without silica, both were about twice as far off as predicting no change. Against internal photoemission, the conduction edges of insulators other than silica lay 0.5 eV too low on silicon, on average, and 0.5 eV too high on germanium. Barriers for holes were 0.7 eV too high on average, and Al₂O₃'s and HfO₂'s on silicon 0.9 to 2.3 eV too high. Nine of the alloy channels weren't compared, SiGe among them. The channel's gap, which the barrier for electrons subtracts, is unchecked, as are the density, the permittivity and the bonds.", "properties": {}}, "caveats": ["The potential feels no long-range field, and it sets where the ions near the interface end up, and so the interface's dipole. Melting eight pairs again in r²SCAN moved their mean barriers by up to 0.7 eV, and the standard errors leave that out.", "A stack has a gap if r²SCAN gives it over 0.3 eV at its one k-point. The others are averaged in, and the mean is unsound if they are the majority.", "By our own rule, a cell is partly crystallised if its cations' strongest Bragg peak is over half a perfect crystal's. Glassy ones have 0.15 to 0.4 of it, and some lie between.", "The hybrid's gaps of these glasses can miss those of real films by about 2 eV either way. Silica's is 9.9 eV against a measured 8.9 (Afanas'ev and Stesmans, 2000)."], "this_stack": {"electron_barrier_ev": 1.461, "hole_barrier_ev": 4.485, "r2scan_gap_at_one_k_point_ev": 2.037}, "mean_of_all_stacks": {"electron_barrier_ev": 1.812, "hole_barrier_ev": 4.135, "percent_with_a_gap": 100.0}, "partly_crystallised": false, "strongest_bragg_peak_of_the_cations": 0.135, "mean_atom_of_the_channel_faces": {"bonds_to_insulator_anions": 2.125, "bonds_to_insulator_cations": 0.688, "bonds_along_the_face": 0.0, "share_with_under_four_bonds": 0.062}, "largest_force_left_ev_angstrom": 0.127, "quench_ps": 14.1, "structure_from_learned_potential": {"lattice_angstrom": [[11.347, 0.0, 0.0], [0.0, 11.347, 0.0], [0.0, 0.0, 32.348]], "sites_fractional": [["Al", 0.9777, 0.9768, 0.4328], ["Ga", 0.2229, 0.2117, 0.4364], ["Al", 0.9898, 0.4954, 0.4436], ["Ga", 0.2785, 0.7747, 0.4428], ["Al", 0.4883, 0.9664, 0.4427], ["Ga", 0.7656, 0.2778, 0.4317], ["Al", 0.5255, 0.5613, 0.4416], ["Ga", 0.7595, 0.7425, 0.4315], ["As", 0.1242, 0.3727, 0.3992], ["As", 0.3758, 0.1113, 0.3973], ["As", 0.1337, 0.8746, 0.3963], ["As", 0.3708, 0.629, 0.3962], ["As", 0.6078, 0.3824, 0.3974], ["As", 0.8754, 0.1288, 0.3934], ["As", 0.6216, 0.8686, 0.3933], ["As", 0.8884, 0.6174, 0.3914], ["Al", 0.0025, 0.253, 0.3508], ["Ga", 0.2508, 0.0001, 0.3504], ["Al", 0.0053, 0.7502, 0.3512], ["Ga", 0.2488, 0.4955, 0.3526], ["Al", 0.4968, 0.2471, 0.3528], ["Ga", 0.7459, 0.9982, 0.3514], ["Al", 0.4983, 0.7488, 0.35], ["Ga", 0.7475, 0.498, 0.3522], ["As", 0.1246, 0.125, 0.3069], ["As", 0.3754, 0.375, 0.3069], ["As", 0.1246, 0.625, 0.3069], ["As", 0.3754, 0.875, 0.3069], ["As", 0.6246, 0.125, 0.3069], ["As", 0.8754, 0.375, 0.3069], ["As", 0.6246, 0.625, 0.3069], ["As", 0.8754, 0.875, 0.3069], ["Al", 0.0, 0.0, 0.2631], ["Ga", 0.25, 0.25, 0.2631], ["Al", 0.0, 0.5, 0.2631], ["Ga", 0.25, 0.75, 0.2631], ["Al", 0.5, 0.0, 0.2631], ["Ga", 0.75, 0.25, 0.2631], ["Al", 0.5, 0.5, 0.2631], ["Ga", 0.75, 0.75, 0.2631], ["As", 0.1246, 0.375, 0.2192], ["As", 0.3754, 0.125, 0.2192], ["As", 0.1246, 0.875, 0.2192], ["As", 0.3754, 0.625, 0.2192], ["As", 0.6246, 0.375, 0.2192], ["As", 0.8754, 0.125, 0.2192], ["As", 0.6246, 0.875, 0.2192], ["As", 0.8754, 0.625, 0.2192], ["Al", 0.0, 0.25, 0.1754], ["Ga", 0.25, 0.0, 0.1754], ["Al", 0.0, 0.75, 0.1754], ["Ga", 0.25, 0.5, 0.1754], ["Al", 0.5, 0.25, 0.1754], ["Ga", 0.75, 0.0, 0.1754], ["Al", 0.5, 0.75, 0.1754], ["Ga", 0.75, 0.5, 0.1754], ["As", 0.1246, 0.125, 0.1315], ["As", 0.3754, 0.375, 0.1315], ["As", 0.1246, 0.625, 0.1315], ["As", 0.3754, 0.875, 0.1315], ["As", 0.6246, 0.125, 0.1315], ["As", 0.8754, 0.375, 0.1315], ["As", 0.6246, 0.625, 0.1315], ["As", 0.8754, 0.875, 0.1315], ["Al", 0.0074, 0.0001, 0.0852], ["Ga", 0.26, 0.2357, 0.0866], ["Al", 0.0048, 0.5012, 0.0889], ["Ga", 0.2519, 0.7499, 0.0848], ["Al", 0.5015, 0.9992, 0.086], ["Ga", 0.7514, 0.2473, 0.0894], ["Al", 0.4958, 0.5054, 0.0881], ["Ga", 0.745, 0.7564, 0.0881], ["As", 0.1252, 0.3654, 0.0476], ["As", 0.4017, 0.1345, 0.0388], ["As", 0.1415, 0.8832, 0.0383], ["As", 0.3861, 0.6323, 0.039], ["As", 0.6238, 0.3757, 0.0505], ["As", 0.8796, 0.1339, 0.0437], ["As", 0.61, 0.8616, 0.0412], ["As", 0.8896, 0.6427, 0.048], ["Al", 0.9665, 0.2949, 0.0], ["Ga", 0.3066, 0.9862, 0.995], ["Al", 0.9868, 0.7808, 0.9996], ["Ga", 0.2755, 0.4684, 0.0097], ["Al", 0.5419, 0.2956, 0.9859], ["Ga", 0.7577, 0.9853, 0.0109], ["Al", 0.4863, 0.7442, 0.9754], ["Ga", 0.7602, 0.5047, 0.0171], ["O", 0.967, 0.5418, 0.7268], ["O", 0.4511, 0.4231, 0.5731], ["B", 0.9835, 0.2566, 0.5663], ["Al", 0.0148, 0.0194, 0.5983], ["O", 0.1, 0.6723, 0.5763], ["O", 0.2266, 0.7531, 0.9259], ["Al", 0.564, 0.4269, 0.7093], ["O", 0.5056, 0.0631, 0.7035], ["O", 0.8676, 0.6009, 0.8528], ["Al", 0.6965, 0.0779, 0.8357], ["O", 0.8738, 0.8674, 0.4406], ["O", 0.2295, 0.4754, 0.9518], ["O", 0.6745, 0.0827, 0.659], ["O", 0.3411, 0.9373, 0.7476], ["O", 0.2087, 0.9459, 0.8738], ["O", 0.3367, 0.031, 0.5685], ["O", 0.3684, 0.1829, 0.7694], ["Al", 0.2359, 0.8194, 0.7567], ["O", 0.8295, 0.6764, 0.5935], ["O", 0.8675, 0.4413, 0.6044], ["Al", 0.7197, 0.315, 0.8581], ["Al", 0.4591, 0.8305, 0.7471], ["Al", 0.7707, 0.5367, 0.5775], ["O", 0.7322, 0.2114, 0.7295], ["O", 0.7119, 0.4333, 0.8189], ["Al", 0.8585, 0.8927, 0.6469], ["O", 0.7886, 0.9763, 0.8075], ["O", 0.9894, 0.1796, 0.698], ["B", 0.9873, 0.0832, 0.8857], ["O", 0.4211, 0.3909, 0.9785], ["O", 0.6822, 0.295, 0.9562], ["O", 0.7537, 0.7581, 0.4919], ["Al", 0.5135, 0.9179, 0.8407], ["O", 0.3479, 0.7195, 0.7377], ["Al", 0.5251, 0.5614, 0.5872], ["Al", 0.7318, 0.3635, 0.6357], ["Al", 0.6866, 0.7547, 0.5986], ["O", 0.0224, 0.3019, 0.6033], ["O", 0.5601, 0.0719, 0.4693], ["O", 0.5164, 0.2543, 0.529], ["Al", 0.3768, 0.438, 0.8402], ["Al", 0.6115, 0.6881, 0.6793], ["O", 0.8872, 0.3427, 0.7595], ["B", 0.484, 0.3373, 0.5517], ["O", 0.1123, 0.8165, 0.728], ["B", 0.1261, 0.4181, 0.8438], ["O", 0.5201, 0.2971, 0.738], ["B", 0.2376, 0.428, 0.7346], ["Al", 0.3507, 0.6227, 0.695], ["O", 0.0936, 0.4239, 0.8852], ["O", 0.6381, 0.938, 0.8709], ["O", 0.002, 0.1357, 0.5595], ["Al", 0.8279, 0.3683, 0.5057], ["O", 0.8335, 0.3796, 0.679], ["Al", 0.0745, 0.5547, 0.6862], ["O", 0.0472, 0.4733, 0.6433], ["B", 0.2474, 0.9552, 0.5755], ["O", 0.886, 0.0645, 0.8608], ["O", 0.5549, 0.821, 0.7048], ["O", 0.6567, 0.1807, 0.8799], ["O", 0.6523, 0.4746, 0.6069], ["O", 0.3963, 0.8645, 0.9651], ["O", 0.3928, 0.5878, 0.837], ["Al", 0.9577, 0.7437, 0.5753], ["O", 0.4654, 0.8358, 0.5522], ["O", 0.2276, 0.7877, 0.8104], ["O", 0.9619, 0.8692, 0.605], ["O", 0.08, 0.1462, 0.8727], ["B", 0.0427, 0.7981, 0.6952], ["O", 0.1114, 0.0376, 0.6374], ["O", 0.7105, 0.8412, 0.6488], ["Al", 0.731, 0.3296, 0.7737], ["O", 0.6729, 0.5951, 0.4485], ["O", 0.2632, 0.8488, 0.598], ["O", 0.6092, 0.0515, 0.5524], ["O", 0.395, 0.6442, 0.5716], ["O", 0.8307, 0.8171, 0.9061], ["Al", 0.48, 0.9772, 0.5727], ["O", 0.9881, 0.0216, 0.922], ["Al", 0.9398, 0.4649, 0.8744], ["Al", 0.7847, 0.4233, 0.9386], ["O", 0.024, 0.4448, 0.8211], ["B", 0.7666, 0.119, 0.6327], ["B", 0.9789, 0.4086, 0.6176], ["O", 0.2483, 0.2406, 0.9229], ["O", 0.4107, 0.8396, 0.8726], ["O", 0.7816, 0.9948, 0.5159], ["O", 0.3621, 0.1448, 0.8674], ["Al", 0.116, 0.8553, 0.8453], ["B", 0.7051, 0.9706, 0.546], ["B", 0.4176, 0.304, 0.7643], ["Al", 0.8646, 0.9459, 0.9366], ["O", 0.638, 0.6442, 0.5585], ["O", 0.644, 0.6779, 0.8732], ["O", 0.5012, 0.182, 0.9457], ["Al", 0.38, 0.4808, 0.9364], ["O", 0.7642, 0.5001, 0.5237], ["Al", 0.5829, 0.9494, 0.6678], ["O", 0.9408, 0.3214, 0.5357], ["Al", 0.7183, 0.5561, 0.8515], ["O", 0.7231, 0.2208, 0.8125], ["O", 0.0613, 0.7381, 0.8802], ["O", 0.8467, 0.3463, 0.8881], ["Al", 0.3093, 0.8811, 0.9154], ["Al", 0.183, 0.7262, 0.62], ["O", 0.9755, 0.7747, 0.5226], ["Al", 0.2127, 0.0982, 0.8956], ["Al", 0.0905, 0.0737, 0.517], ["Al", 0.371, 0.7348, 0.8323], ["O", 0.764, 0.2242, 0.6143], ["O", 0.5358, 0.0563, 0.8164], ["O", 0.0236, 0.7294, 0.9491], ["O", 0.3182, 0.691, 0.6471], ["Al", 0.6048, 0.1904, 0.6995], ["O", 0.4517, 0.3272, 0.8095], ["O", 0.0349, 0.2786, 0.9545], ["O", 0.6956, 0.5392, 0.9658], ["O", 0.664, 0.4679, 0.8947], ["O", 0.499, 0.5675, 0.6953], ["O", 0.253, 0.1397, 0.6981], ["O", 0.4601, 0.6106, 0.9398], ["O", 0.2488, 0.7204, 0.5001], ["Al", 0.9161, 0.6839, 0.9006], ["O", 0.8611, 0.4001, 0.9893], ["O", 0.8795, 0.8871, 0.9869], ["O", 0.9403, 0.8511, 0.6891], ["O", 0.4049, 0.8542, 0.466], ["O", 0.7364, 0.0331, 0.9508], ["O", 0.6169, 0.7593, 0.9448], ["O", 0.8791, 0.3898, 0.4549], ["Al", 0.0074, 0.4321, 0.767], ["Al", 0.3623, 0.082, 0.7266], ["Al", 0.8133, 0.5085, 0.7102], ["O", 0.8598, 0.0421, 0.6278], ["Al", 0.8694, 0.872, 0.496], ["O", 0.9988, 0.9897, 0.4861], ["O", 0.4888, 0.9197, 0.6248], ["Al", 0.6216, 0.1512, 0.5073], ["O", 0.7125, 0.8782, 0.5705], ["B", 0.8921, 0.9798, 0.8278], ["B", 0.1129, 0.7411, 0.9203], ["O", 0.7296, 0.2531, 0.4904], ["O", 0.9039, 0.5397, 0.9227], ["O", 0.9919, 0.914, 0.8225], ["O", 0.0844, 0.7061, 0.6658], ["O", 0.7445, 0.6213, 0.6849], ["O", 0.2319, 0.3999, 0.829], ["O", 0.2674, 0.0187, 0.9402], ["Al", 0.6761, 0.8128, 0.8984], ["Al", 0.4302, 0.169, 0.8199], ["O", 0.5548, 0.6906, 0.6262], ["O", 0.2263, 0.5264, 0.7057], ["O", 0.0555, 0.566, 0.4842], ["O", 0.6903, 0.4553, 0.7397], ["O", 0.4848, 0.8114, 0.8002], ["Al", 0.4158, 0.774, 0.6061], ["Al", 0.6551, 0.1574, 0.9327], ["Al", 0.1041, 0.6759, 0.5165], ["Al", 0.403, 0.7217, 0.5206], ["Al", 0.6123, 0.6003, 0.9248], ["Al", 0.3964, 0.2391, 0.9105], ["O", 0.1749, 0.1624, 0.4858], ["O", 0.1367, 0.3795, 0.7461], ["O", 0.3485, 0.4008, 0.7463], ["O", 0.6024, 0.3275, 0.6685], ["Al", 0.1165, 0.1275, 0.6787], ["O", 0.4118, 0.3912, 0.8923], ["Al", 0.1457, 0.3514, 0.9313], ["O", 0.138, 0.9729, 0.5574], ["Al", 0.8721, 0.2584, 0.7127], ["Al", 0.6714, 0.6296, 0.5036], ["O", 0.4991, 0.6192, 0.4931]]}, "structure_after_r2scan": {"lattice_angstrom": [[11.347, 0.0, 0.0], [0.0, 11.347, 0.0], [0.0, 0.0, 32.348]], "sites_fractional": [["Al", 0.9736, 0.9774, 0.4326], ["Ga", 0.2211, 0.2119, 0.4361], ["Al", 0.9874, 0.4928, 0.4432], ["Ga", 0.2721, 0.773, 0.4416], ["Al", 0.4834, 0.962, 0.4428], ["Ga", 0.7621, 0.2773, 0.4309], ["Al", 0.5221, 0.5609, 0.4407], ["Ga", 0.7563, 0.7428, 0.4309], ["As", 0.1243, 0.3726, 0.3993], ["As", 0.3731, 0.1099, 0.3978], ["As", 0.1307, 0.8757, 0.3963], ["As", 0.3669, 0.6289, 0.3957], ["As", 0.6054, 0.3824, 0.3972], ["As", 0.8725, 0.1295, 0.3934], ["As", 0.6189, 0.8689, 0.3936], ["As", 0.8867, 0.617, 0.3919], ["Al", 0.002, 0.2526, 0.3508], ["Ga", 0.2496, 0.9997, 0.35], ["Al", 0.0037, 0.7493, 0.3509], ["Ga", 0.2475, 0.4949, 0.3517], ["Al", 0.4952, 0.2455, 0.3527], ["Ga", 0.7445, 0.9973, 0.3511], ["Al", 0.4969, 0.7481, 0.3499], ["Ga", 0.747, 0.4978, 0.3518], ["As", 0.1246, 0.125, 0.3069], ["As", 0.3754, 0.375, 0.3069], ["As", 0.1246, 0.625, 0.3069], ["As", 0.3754, 0.875, 0.3069], ["As", 0.6246, 0.125, 0.3069], ["As", 0.8754, 0.375, 0.3069], ["As", 0.6246, 0.625, 0.3069], ["As", 0.8754, 0.875, 0.3069], ["Al", 0.0, 0.0, 0.2631], ["Ga", 0.25, 0.25, 0.2631], ["Al", 0.0, 0.5, 0.2631], ["Ga", 0.25, 0.75, 0.2631], ["Al", 0.5, 0.0, 0.2631], ["Ga", 0.75, 0.25, 0.2631], ["Al", 0.5, 0.5, 0.2631], ["Ga", 0.75, 0.75, 0.2631], ["As", 0.1246, 0.375, 0.2192], ["As", 0.3754, 0.125, 0.2192], ["As", 0.1246, 0.875, 0.2192], ["As", 0.3754, 0.625, 0.2192], ["As", 0.6246, 0.375, 0.2192], ["As", 0.8754, 0.125, 0.2192], ["As", 0.6246, 0.875, 0.2192], ["As", 0.8754, 0.625, 0.2192], ["Al", 0.0, 0.25, 0.1754], ["Ga", 0.25, 0.0, 0.1754], ["Al", 0.0, 0.75, 0.1754], ["Ga", 0.25, 0.5, 0.1754], ["Al", 0.5, 0.25, 0.1754], ["Ga", 0.75, 0.0, 0.1754], ["Al", 0.5, 0.75, 0.1754], ["Ga", 0.75, 0.5, 0.1754], ["As", 0.1246, 0.125, 0.1315], ["As", 0.3754, 0.375, 0.1315], ["As", 0.1246, 0.625, 0.1315], ["As", 0.3754, 0.875, 0.1315], ["As", 0.6246, 0.125, 0.1315], ["As", 0.8754, 0.375, 0.1315], ["As", 0.6246, 0.625, 0.1315], ["As", 0.8754, 0.875, 0.1315], ["Al", 0.0053, 0.0006, 0.0852], ["Ga", 0.2586, 0.2376, 0.0865], ["Al", 0.0029, 0.5021, 0.0886], ["Ga", 0.2499, 0.7507, 0.085], ["Al", 0.5005, 0.9993, 0.0856], ["Ga", 0.7491, 0.249, 0.0895], ["Al", 0.4945, 0.5056, 0.0878], ["Ga", 0.7441, 0.7562, 0.088], ["As", 0.1177, 0.3613, 0.0471], ["As", 0.397, 0.1333, 0.0373], ["As", 0.1366, 0.8818, 0.0378], ["As", 0.3796, 0.6298, 0.0383], ["As", 0.6173, 0.3721, 0.0497], ["As", 0.8747, 0.1327, 0.0435], ["As", 0.6053, 0.8579, 0.0408], ["As", 0.885, 0.6406, 0.0467], ["Al", 0.958, 0.2921, 0.9993], ["Ga", 0.2971, 0.9844, 0.9939], ["Al", 0.9799, 0.7805, 0.999], ["Ga", 0.2673, 0.4648, 0.0096], ["Al", 0.5283, 0.2883, 0.9862], ["Ga", 0.7506, 0.9851, 0.0113], ["Al", 0.4729, 0.7407, 0.9748], ["Ga", 0.7523, 0.503, 0.0164], ["O", 0.9563, 0.5426, 0.7257], ["O", 0.443, 0.4282, 0.5685], ["B", 0.9728, 0.2578, 0.5662], ["Al", 0.0056, 0.0206, 0.5972], ["O", 0.0923, 0.6746, 0.5755], ["O", 0.2148, 0.75, 0.9233], ["Al", 0.5535, 0.4297, 0.7084], ["O", 0.4941, 0.0658, 0.7023], ["O", 0.8541, 0.598, 0.8529], ["Al", 0.6883, 0.0769, 0.8342], ["O", 0.8688, 0.8691, 0.4401], ["O", 0.2186, 0.4712, 0.9514], ["O", 0.663, 0.0846, 0.658], ["O", 0.3283, 0.938, 0.746], ["O", 0.1934, 0.9442, 0.8724], ["O", 0.329, 0.0352, 0.569], ["O", 0.3582, 0.1828, 0.768], ["Al", 0.224, 0.8197, 0.7556], ["O", 0.8206, 0.6784, 0.5929], ["O", 0.8555, 0.4435, 0.6039], ["Al", 0.7062, 0.3135, 0.8574], ["Al", 0.4468, 0.8311, 0.7458], ["Al", 0.7601, 0.5392, 0.5764], ["O", 0.7211, 0.2122, 0.7283], ["O", 0.699, 0.4322, 0.8181], ["Al", 0.8476, 0.8946, 0.6453], ["O", 0.7737, 0.9723, 0.8039], ["O", 0.9794, 0.1823, 0.6978], ["B", 0.9709, 0.0835, 0.8814], ["O", 0.4099, 0.3867, 0.9785], ["O", 0.6686, 0.2903, 0.956], ["O", 0.7468, 0.7608, 0.4918], ["Al", 0.5028, 0.9177, 0.8395], ["O", 0.3358, 0.7203, 0.7363], ["Al", 0.5151, 0.5653, 0.5845], ["Al", 0.7195, 0.3661, 0.6346], ["Al", 0.6772, 0.7567, 0.5973], ["O", 0.0088, 0.3022, 0.6038], ["O", 0.5536, 0.0673, 0.4699], ["O", 0.5011, 0.2555, 0.5252], ["Al", 0.365, 0.4381, 0.8398], ["Al", 0.6033, 0.6928, 0.6775], ["O", 0.8756, 0.3438, 0.7586], ["B", 0.4722, 0.3408, 0.5473], ["O", 0.0998, 0.8161, 0.7274], ["B", 0.1137, 0.4186, 0.8431], ["O", 0.5096, 0.2994, 0.7372], ["B", 0.2268, 0.4291, 0.7333], ["Al", 0.3412, 0.6238, 0.6936], ["O", 0.0804, 0.421, 0.8845], ["O", 0.6281, 0.9347, 0.8697], ["O", 0.9931, 0.1377, 0.5591], ["Al", 0.8208, 0.3703, 0.5047], ["O", 0.822, 0.3805, 0.6781], ["Al", 0.0642, 0.5571, 0.6852], ["O", 0.035, 0.4757, 0.6425], ["B", 0.2396, 0.9592, 0.5754], ["O", 0.8721, 0.0682, 0.8546], ["O", 0.5427, 0.8233, 0.7036], ["O", 0.6469, 0.1775, 0.879], ["O", 0.6406, 0.4768, 0.6056], ["O", 0.3833, 0.8615, 0.9638], ["O", 0.3809, 0.5878, 0.8355], ["Al", 0.9493, 0.7446, 0.5741], ["O", 0.4569, 0.8414, 0.5512], ["O", 0.2152, 0.7865, 0.8093], ["O", 0.9497, 0.8723, 0.6029], ["O", 0.0663, 0.1449, 0.87], ["B", 0.0328, 0.7995, 0.6938], ["O", 0.0989, 0.0375, 0.6374], ["O", 0.7004, 0.8413, 0.6488], ["Al", 0.7194, 0.3302, 0.7727], ["O", 0.6691, 0.5957, 0.4476], ["O", 0.2542, 0.8525, 0.5979], ["O", 0.6023, 0.0575, 0.5519], ["O", 0.3872, 0.6498, 0.5693], ["O", 0.8162, 0.813, 0.9065], ["Al", 0.4729, 0.9814, 0.5721], ["O", 0.9676, 0.0199, 0.9171], ["Al", 0.9268, 0.4625, 0.8742], ["Al", 0.7721, 0.4182, 0.9384], ["O", 0.0123, 0.446, 0.8201], ["B", 0.7548, 0.121, 0.6315], ["B", 0.9665, 0.4102, 0.6173], ["O", 0.2352, 0.2376, 0.9207], ["O", 0.3989, 0.8405, 0.8714], ["O", 0.7768, 0.9956, 0.5165], ["O", 0.3504, 0.1417, 0.8656], ["Al", 0.1014, 0.8535, 0.8436], ["B", 0.6975, 0.9746, 0.5459], ["B", 0.4067, 0.3049, 0.7633], ["Al", 0.8508, 0.9426, 0.9364], ["O", 0.6309, 0.6469, 0.5573], ["O", 0.6305, 0.6747, 0.873], ["O", 0.4876, 0.1776, 0.9441], ["Al", 0.3691, 0.4762, 0.9362], ["O", 0.7559, 0.5013, 0.5228], ["Al", 0.5726, 0.9513, 0.6669], ["O", 0.9322, 0.3235, 0.5356], ["Al", 0.7048, 0.5539, 0.851], ["O", 0.7103, 0.2206, 0.8112], ["O", 0.0467, 0.7374, 0.8786], ["O", 0.8339, 0.3431, 0.8873], ["Al", 0.2962, 0.8799, 0.9142], ["Al", 0.1758, 0.7279, 0.6187], ["O", 0.9687, 0.775, 0.5215], ["Al", 0.1971, 0.0955, 0.8943], ["Al", 0.0831, 0.0764, 0.5162], ["Al", 0.3589, 0.7352, 0.8314], ["O", 0.7517, 0.2265, 0.6134], ["O", 0.5258, 0.0556, 0.8152], ["O", 0.0128, 0.7286, 0.9479], ["O", 0.3099, 0.6923, 0.6458], ["Al", 0.5932, 0.1926, 0.6983], ["O", 0.4384, 0.3274, 0.8085], ["O", 0.0239, 0.2745, 0.9534], ["O", 0.6855, 0.5358, 0.965], ["O", 0.6514, 0.4639, 0.8939], ["O", 0.4893, 0.57, 0.6943], ["O", 0.2416, 0.1423, 0.6969], ["O", 0.4482, 0.6064, 0.9395], ["O", 0.2405, 0.7216, 0.4989], ["Al", 0.9033, 0.6812, 0.9005], ["O", 0.8505, 0.3955, 0.9885], ["O", 0.8738, 0.8885, 0.9867], ["O", 0.931, 0.8527, 0.6869], ["O", 0.4015, 0.8476, 0.4669], ["O", 0.7236, 0.03, 0.9506], ["O", 0.6034, 0.7562, 0.9444], ["O", 0.8748, 0.3885, 0.4543], ["Al", 0.9963, 0.4323, 0.766], ["Al", 0.3507, 0.0827, 0.7252], ["Al", 0.8025, 0.5095, 0.7091], ["O", 0.8485, 0.0445, 0.627], ["Al", 0.8631, 0.8736, 0.4953], ["O", 0.992, 0.9902, 0.4861], ["O", 0.4796, 0.9218, 0.624], ["Al", 0.6119, 0.1546, 0.5061], ["O", 0.7001, 0.8835, 0.5712], ["B", 0.8784, 0.9778, 0.8234], ["B", 0.1006, 0.7398, 0.9185], ["O", 0.7215, 0.255, 0.4902], ["O", 0.893, 0.5369, 0.9225], ["O", 0.9787, 0.9119, 0.8197], ["O", 0.0763, 0.7082, 0.6646], ["O", 0.7334, 0.6213, 0.6836], ["O", 0.22, 0.4013, 0.8287], ["O", 0.252, 0.0162, 0.9392], ["Al", 0.6621, 0.8098, 0.8981], ["Al", 0.4198, 0.1679, 0.8186], ["O", 0.5456, 0.6934, 0.6247], ["O", 0.2162, 0.5271, 0.7041], ["O", 0.0477, 0.5636, 0.4851], ["O", 0.68, 0.4566, 0.7389], ["O", 0.4717, 0.8118, 0.799], ["Al", 0.4074, 0.7773, 0.604], ["Al", 0.6419, 0.1535, 0.9318], ["Al", 0.0973, 0.6769, 0.5155], ["Al", 0.3977, 0.7302, 0.5171], ["Al", 0.6005, 0.5971, 0.9247], ["Al", 0.3836, 0.235, 0.9089], ["O", 0.1689, 0.1636, 0.4852], ["O", 0.126, 0.3814, 0.7453], ["O", 0.3375, 0.4017, 0.745], ["O", 0.5913, 0.3297, 0.6676], ["Al", 0.105, 0.1291, 0.6779], ["O", 0.3998, 0.3881, 0.8915], ["Al", 0.1341, 0.349, 0.9307], ["O", 0.1304, 0.9771, 0.5572], ["Al", 0.8605, 0.2596, 0.7117], ["Al", 0.6647, 0.6319, 0.5022], ["O", 0.4949, 0.6213, 0.4921]]}, "definitions": "The barrier for holes is the channel's valence edge less the insulator's, and that for electrons is the insulator's conduction edge less the channel's. By our own rule, the glass's valence edge passes over one filled level for every 20 anions, which in oxides usually puts it 0.2 to 0.7 eV under the highest, and with nitrogen can put it further. Its conduction edge passes over up to as many empty levels that are spread over fewer than ten atoms.", "run_times": ["r²SCAN and HSE06 on the channel's crystal in our DFT code (8 atoms): 41 s on 16 vCPUs (AMD EPYC).", "melt, quench and vibrations of the glass with PET-MAD, 6 runs (125 atoms): 2,218 to 2,417 s each on 4 vCPUs (AMD EPYC).", "r²SCAN relaxation of the glass in our DFT code, 6 runs (125 atoms): 104 to 280 s each on 16 vCPUs (AMD EPYC).", "levels of the glass in our DFT code, once with HSE06 and twice with dielectric-dependent PBE0, 6 runs (125 atoms): 142 to 406 s each on 16 vCPUs (AMD EPYC, Intel Xeon).", "melt and quench of the insulator on the channel with PET-MAD, 10 runs (260 atoms): 678 to 2,804 s each on 16 vCPUs (AMD EPYC, Intel Xeon).", "r²SCAN relaxation of the stack in our DFT code, 10 runs (260 atoms): 197 to 382 s each on 16 vCPUs (AMD EPYC, Intel Xeon)."]}